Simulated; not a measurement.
{"formula": "Zn4P6N12Se", "space_group": "I-43m", "property": "phonon spectrum", "method": {"name": "harmonic phonons by finite displacements in r²SCAN", "program": "The DFT code for the forces and phonopy 4.13 for the interpolation, with our own scripts for the force constants and sums", "known_error": "In our tests of r²SCAN on insulators without moments, the highest optical frequency at Γ, without any longitudinal shift, was typically 1.3% from the measured one (91 crystals) and the entropy at 298 K 1.2% (62), with nine in ten within about 6 and 4%, but one soft polar mode was 30% too low."}, "notes": ["The force constants are from frozen waves at 5 distinct wavevectors, on a superlattice that is at least 16 Å across.", "The LO–TO splitting is from Born charges and ε∞ found by perturbation theory with r²SCAN.", "The optical frequencies at Γ are without the shift of the longitudinal modes.", "The sums over the modes are given whether or not the crystal survives to each temperature, and leave out anharmonicity and thermal expansion.", "An instability between the calculated wavevectors could be missed, as could a weak one to a uniform strain.", "The Debye temperature is that of a Debye spectrum with the same mean frequency, and can lie far from the usual one, which rests on the sound waves.", "The dispersion's lines are in the reciprocal axes of the conventional cell, and run from Γ up to the wave that doubles the primitive cell. A point with * is interpolated, which is least sure for the lowest branches, and can make a real mode imaginary. At ζ = 0 the longitudinal modes have their shift for that direction.", "The remaining notes are on the crystal's structure and ground state.", "The gap in r²SCAN is typically 20 to 30% too narrow, by our tests."], "values": {"has_imaginary_modes": false, "highest_frequency_cm-1": 1160, "optical_frequencies_at_gamma_cm-1": [119, 119, 119, 155, 155, 155, 180, 180, 191, 200, 200, 200, 207, 207, 207, 266, 266, 266, 288, 289, 289, 289, 380, 380, 380, 398, 398, 413, 439, 439, 439, 508, 508, 508, 561, 561, 561, 589, 589, 589, 662, 662, 732, 739, 739, 739, 766, 766, 852, 852, 852, 900, 900, 900, 974, 1027, 1027, 1027, 1038, 1038, 1038, 1119, 1119, 1140, 1140, 1140], "highest_longitudinal_frequency_at_gamma_cm-1": 1147, "frequencies_at_zone_boundary_cm-1": {"N": [88, 98, 100, 100, 136, 144, 149, 156, 169, 172, 177, 186, 189, 201, 206, 208, 211, 216, 250, 253, 272, 292, 306, 310, 319, 334, 355, 391, 392, 396, 430, 447, 459, 463, 478, 485, 516, 524, 545, 576, 578, 585, 609, 661, 681, 724, 733, 744, 768, 784, 807, 828, 852, 852, 863, 908, 938, 997, 1003, 1019, 1036, 1044, 1048, 1108, 1121, 1132, 1137, 1147, 1160], "H": [92, 92, 92, 148, 148, 148, 155, 155, 155, 186, 186, 202, 202, 202, 206, 208, 208, 208, 281, 281, 281, 299, 299, 340, 340, 340, 357, 357, 357, 399, 399, 399, 457, 472, 472, 472, 520, 520, 553, 553, 553, 617, 617, 617, 722, 722, 724, 799, 799, 799, 811, 811, 811, 865, 891, 891, 891, 1011, 1011, 1011, 1044, 1044, 1044, 1089, 1128, 1128, 1155, 1155, 1155]}, "dispersion_cm-1": {"(ζ, 0, 0)": {"ζ = 0": [0, 0, 0, 119, 119, 119, 155, 155, 155, 181, 181, 191, 200, 200, 206, 207, 207, 218, 266, 266, 266, 288, 289, 289, 292, 380, 380, 380, 398, 398, 413, 439, 439, 445, 508, 508, 508, 561, 561, 573, 589, 589, 612, 662, 662, 732, 739, 739, 739, 766, 766, 852, 852, 875, 900, 900, 919, 974, 1027, 1027, 1038, 1038, 1038, 1119, 1119, 1140, 1140, 1140, 1147], "ζ = 1/2": [84, 84, 101, 124, 124, 143, 156, 156, 160, 169, 179, 186, 199, 199, 208, 208, 211, 217, 231, 274, 274, 290, 309, 309, 327, 342, 362, 362, 392, 403, 432, 451, 451, 459, 467, 467, 530, 547, 558, 558, 565, 605, 605, 631, 704, 726, 727, 765, 765, 782, 794, 832, 832, 865, 900, 900, 913, 990, 1018, 1018, 1041, 1043, 1043, 1102, 1119, 1139, 1147, 1147, 1152], "ζ = 1": [92, 92, 92, 148, 148, 148, 155, 155, 155, 186, 186, 202, 202, 202, 206, 208, 208, 208, 281, 281, 281, 299, 299, 340, 340, 340, 357, 357, 357, 399, 399, 399, 457, 472, 472, 472, 520, 520, 553, 553, 553, 617, 617, 617, 722, 722, 724, 799, 799, 799, 811, 811, 811, 865, 891, 891, 891, 1011, 1011, 1011, 1044, 1044, 1044, 1089, 1128, 1128, 1155, 1155, 1155]}, "(ζ, ζ, 0)": {"ζ = 0": [0, 0, 0, 119, 119, 119, 155, 155, 155, 181, 181, 191, 200, 200, 206, 207, 207, 218, 266, 266, 266, 288, 289, 289, 292, 380, 380, 380, 398, 398, 413, 439, 439, 445, 508, 508, 508, 561, 561, 573, 589, 589, 612, 662, 662, 732, 739, 739, 739, 766, 766, 852, 852, 875, 900, 900, 919, 974, 1027, 1027, 1038, 1038, 1038, 1119, 1119, 1140, 1140, 1140, 1147], "ζ = 1/4*": [56, 66, 102, 117, 120, 121, 153, 156, 156, 174, 177, 186, 197, 202, 206, 207, 216, 225, 228, 260, 269, 294, 297, 298, 328, 346, 364, 386, 399, 402, 411, 445, 452, 458, 485, 500, 506, 554, 557, 571, 575, 592, 609, 661, 673, 728, 734, 742, 753, 775, 784, 842, 849, 864, 886, 904, 929, 982, 1018, 1022, 1037, 1042, 1044, 1112, 1120, 1138, 1139, 1143, 1153], "ζ = 1/2": [88, 98, 100, 100, 136, 144, 149, 156, 169, 172, 177, 186, 189, 201, 206, 208, 211, 216, 250, 253, 272, 292, 306, 310, 319, 334, 355, 391, 392, 396, 430, 447, 459, 463, 478, 485, 516, 524, 545, 576, 578, 585, 609, 661, 681, 724, 733, 744, 768, 784, 807, 828, 852, 852, 863, 908, 938, 997, 1003, 1019, 1036, 1044, 1048, 1108, 1121, 1132, 1137, 1147, 1160]}, "(ζ, ζ, ζ)": {"ζ = 0": [0, 0, 0, 119, 119, 119, 155, 155, 155, 181, 181, 191, 200, 200, 206, 207, 207, 218, 266, 266, 266, 288, 289, 289, 292, 380, 380, 380, 398, 398, 413, 439, 439, 445, 508, 508, 508, 561, 561, 573, 589, 589, 612, 662, 662, 732, 739, 739, 739, 766, 766, 852, 852, 875, 900, 900, 919, 974, 1027, 1027, 1038, 1038, 1038, 1119, 1119, 1140, 1140, 1140, 1147], "ζ = 1/2": [98, 98, 98, 129, 129, 129, 130, 130, 180, 180, 180, 192, 204, 204, 204, 211, 211, 211, 254, 254, 286, 286, 286, 307, 307, 307, 381, 393, 393, 393, 441, 441, 441, 503, 503, 503, 520, 521, 521, 521, 577, 577, 659, 659, 659, 731, 731, 731, 784, 784, 784, 856, 856, 856, 863, 863, 964, 1005, 1005, 1005, 1030, 1049, 1049, 1121, 1121, 1121, 1147, 1147, 1147], "ζ = 1": [92, 92, 92, 148, 148, 148, 155, 155, 155, 186, 186, 202, 202, 202, 206, 208, 208, 208, 281, 281, 281, 299, 299, 340, 340, 340, 357, 357, 357, 399, 399, 399, 457, 472, 472, 472, 520, 520, 553, 553, 553, 617, 617, 617, 722, 722, 724, 799, 799, 799, 811, 811, 811, 865, 891, 891, 891, 1011, 1011, 1011, 1044, 1044, 1044, 1089, 1128, 1128, 1155, 1155, 1155]}}, "density_of_states": {"bin_width_cm-1": 100, "percent_of_modes": [4, 16, 13, 10, 9, 9, 4, 8, 7, 3, 8, 8]}, "mean_frequency_cm-1": 544, "mean_frequency_by_element_cm-1": {"Zn": 179, "P": 590, "N": 675, "Se": 164}, "debye_temperature_of_the_mean_frequency_K": 1044, "widest_gap_cm-1": 40, "branch_groups": [{"branches": 57, "range_cm-1": [0, 964], "kinetic_energy_percent": {"N": 46, "P": 28, "Zn": 21}}, {"branches": 6, "range_cm-1": [974, 1049], "kinetic_energy_percent": {"N": 82, "P": 18}}, {"branches": 6, "range_cm-1": [1089, 1160], "kinetic_energy_percent": {"N": 84, "P": 16}}], "zero_point_energy_meV_per_atom": 101.2, "vibrational_free_energy_meV_per_atom": {"50 K": 101, "100 K": 100, "200 K": 94, "298 K": 83, "600 K": 19, "1000 K": -116}, "vibrational_entropy_J_per_K_mol_atoms": {"50 K": 0.6, "100 K": 3.0, "200 K": 8.6, "298 K": 13.7, "600 K": 26.5, "1000 K": 37.9}, "isochoric_heat_capacity_J_per_K_mol_atoms": {"50 K": 1.7, "100 K": 5.4, "200 K": 11.0, "298 K": 15.0, "600 K": 21.0, "1000 K": 23.3}, "isochoric_specific_heat_at_298_K_J_per_g_K": 0.495, "mean_on_site_force_constant_N_per_m": {"Zn": 150, "P": 781, "N": 458, "Se": 142}, "rms_displacement_along_one_axis_at_298_K_Å": {"Zn": 0.074, "P": 0.053, "N": 0.066, "Se": 0.075}, "rms_displacement_along_one_axis_at_0_K_Å": {"Zn": 0.041, "P": 0.036, "N": 0.05, "Se": 0.039}}, "structure": {"cell": {"a": 8.226}, "sites": [["Zn", "8c", 0.1716, 0.1716, 0.1716], ["P", "12d", 0.25, 0.5, 0], ["N", "24g", 0.141, 0.141, 0.4128], ["Se", "2a", 0, 0, 0]], "relaxed_in": "r²SCAN", "starting_structure": "a calculated one from the Open Quantum Materials Database"}, "ground_state": {"method": "r²SCAN", "program": "dft", "energy_above_hull_meV_per_atom": 0, "magnetic_order": "none"}, "notes_on_the_results": {"notes": ["The zone's boundary is listed only where a wave doubles the cell. The softest mode there has 51% of its kinetic energy on Zn and 36% on Se."]}, "run_times": {"this_property": ["r²SCAN single point, 9 runs (23 atoms, 32 k-points): 20 to 27 s each on 4 vCPUs (AMD EPYC), summing to 3.8 min.", "r²SCAN single point, 38 runs: from 16 s (46 atoms, 16 k-points) to 39 s (92 atoms, 8 k-points) on 16 vCPUs (AMD EPYC), summing to 15 min.", "r²SCAN DFPT permittivity and Born charges with their ground state (23 atoms, 32 k-points, further k-points of its own for the field's response): 12 s on 16 vCPUs (AMD EPYC).", "phonopy, phonon spectrum and thermal properties from given force constants (23 atoms): 3 s on 4 vCPUs (Intel Xeon).", "phonopy, phonon density of states from given force constants (23 atoms): 2 s on 4 vCPUs (Intel Xeon).", "phonopy, phonon dispersion from given force constants (23 atoms): 2 s on 4 vCPUs (Intel Xeon).", "Together these used 4.2 vCPU-hours."]}}